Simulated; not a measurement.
{"formula": "AgAu6Sb", "space_group": "Fmmm", "property": "relaxed structure and formation energy", "method": {"name": "r²SCAN", "program": "dft", "known_error": "On alloys and other crystals with few anions or none in our tests, it missed measured formation enthalpies by 0.05 eV per atom and volumes by 1.5% on average. Its competing phases and elements may have used any of our builds. Put on one zero, their energies agreed within 0.13 meV per atom in nine of ten, but about one magnetic run in fifty ended in another state."}, "notes": ["A learned potential took the relaxation's first steps, and DFT finished it. No distortion of lower symmetry was looked for, except any that an order of spins or orbitals brings, so the crystal may be unstable against one.", "The values with spin–orbit coupling rest on a further run, with no atom moved. All the others leave it out.", "The hull is built from a list of measured and predicted phases of these elements, in the same method. Most of those were relaxed by a learned potential and then loosely by DFT, which in a few left the potential's cell as it was.", "In our tests the cohesive energies of 22 transition metals missed by 0.4 eV per atom on average, and a compound carries its elements' errors in proportion.", "The states at the Fermi level are averaged over about 0.1 eV.", "A label such as Au1 counts that element's sites, in the structure's order.", "The formation energy is relative to fcc Ag, fcc Au and rhombohedral Sb.", "Our list of phases has no other structure of this formula, so none was compared."], "structure": {"cell": {"a": 5.983, "b": 8.09, "c": 12.188}, "sites": [["Ag", "4a", 0, 0, 0], ["Au", "8i", 0, 0, 0.244], ["Au", "16j", 0.25, 0.25, 0.1278], ["Sb", "4b", 0, 0, 0.5]], "relaxed_in": "r²SCAN", "before_relaxation": {"source": "a calculated one from the Alexandria database", "space_group": "Fmmm", "cell": {"a": 5.963, "b": 8.413, "c": 12.075}, "sites": [["Ag", "4a", 0, 0, 0], ["Au", "8i", 0, 0, 0.2454], ["Au", "16j", 0.25, 0.25, 0.1273], ["Sb", "4b", 0, 0, 0.5]]}}, "values": {"formation_energy_eV_per_atom": 0.029, "energy_above_hull_meV_per_atom": 71, "cohesive_energy_eV_per_atom": 3.21, "band_gap_eV": 0.0, "states_at_fermi_level_per_eV_per_atom": 0.27, "unenhanced_sommerfeld_coefficient_mJ_per_K2_per_mol_of_atoms": 0.63, "density_g_per_cm3": 15.89, "volume_Å3_per_atom": 18.44, "magnetic_order": "none", "formation_energy_with_spin_orbit_eV_per_atom": 0.039, "band_gap_with_spin_orbit_eV": 0.0, "states_at_fermi_level_with_spin_orbit_per_eV_per_atom": 0.28, "dimensions_of_bonding": 3, "is_polar": false, "nearest_neighbours_Å": {"Au–Au": 2.89, "Ag–Au": 2.96, "Au–Sb": 2.96}, "neighbours": {"Ag": "10 Au (8 at 2.96 and 2 at 2.97 Å) and 2 Sb at 2.99 Å [cuboctahedron]", "Au1": "10 Au (4 at 2.89, 4 at 2.96 and 2 at 3.00 Å), 1 Ag at 2.97 Å and 1 Sb at 3.12 Å [cuboctahedron]", "Au2": "8 Au at 2.89 to 3.12 Å, 2 Ag at 2.96 Å and 2 Sb at 2.96 Å [cuboctahedron]", "Sb": "10 Au (8 at 2.96 and 2 at 3.12 Å) and 2 Ag at 2.99 Å [cuboctahedron]"}, "lowest_mixture_of_other_formulas": [{"formula": "AgAu8", "space_group": "I4/mmm", "share_of_atoms": 0.562, "formation_energy_eV_per_atom": -0.028, "structure_is_from": "Alexandria"}, {"formula": "AgAu3", "space_group": "Pm-3m", "share_of_atoms": 0.25, "formation_energy_eV_per_atom": -0.06, "structure_is_from": "the Materials Project"}, {"formula": "AuSb2", "space_group": "Pa-3", "share_of_atoms": 0.188, "formation_energy_eV_per_atom": -0.059, "structure_is_from": "the Materials Project"}], "energy_above_that_mixture_meV_per_atom": 71}, "notes_on_the_results": {"notes": ["No lower state came from starting with parallel spins."]}, "run_times": {"relaxation_and_ground_state": ["The learned potential PET-MAD, first guess at the structure, which DFT may not use (8 atoms): 14 s on 4 vCPUs (AMD EPYC).", "r²SCAN single point, 5 runs (8 atoms): from 13 s (245 k-points, light settings) to 25 s (576 k-points) on 4 vCPUs (AMD EPYC), summing to 87 s.", "r²SCAN relaxation, 2 runs (8 atoms): 10 s (245 k-points, 6 steps) and 17 s (576 k-points, 7 steps) on 16 vCPUs (AMD EPYC).", "r²SCAN single point with band energies (8 atoms, 320 k-points, bands at 251 k-points): 13 s on 16 vCPUs (AMD EPYC).", "r²SCAN single point with density of states (8 atoms, 189 k-points, 1,512-point k-mesh for the density of states): 14 s on 16 vCPUs (AMD EPYC).", "r²SCAN+SOC single point with density of states (8 atoms, 189 k-points, 1,512-point k-mesh for the density of states): 36 s on 16 vCPUs (AMD EPYC).", "Together these used 31 vCPU-minutes."]}}